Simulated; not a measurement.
{"formula": "Ta2O5", "space_group": "C2/c", "property": "point defect", "of": {"defect": "interstitial Na"}, "method": {"name": "DD-RSH-CAM supercell at one k-point, with the atoms relaxed from where r²SCAN left them after a search in PBEsol, and corrected for its size, with r²SCAN's changes of energy in a larger supercell of 168 atoms", "program": "VASP 6.6.1, with our DFT code for the band gap and the permittivities, and pydefect 0.10.1 for the correction", "known_error": "This sort of defect wasn't checked systematically, but donors' levels deeper than 0.1 eV were 0.4 eV from measured ones on average, and anion vacancies' 0.2 eV; those tests had no larger supercell and no relaxation in the hybrid. This method failed a later check on impurities of many sorts, though it would have passed without the cases in Ge. It missed 6 of 24 measured levels, and we allowed at most a fifth. With each missed one put at a band edge, it was off by 19% of the gap on average, and a guess of mid-gap by 28%. That leaves out 82 more, which it hadn't settled or hadn't been run for. Of the 17 in hosts other than Ge it missed 3, and was off by 14%, against that guess's 25%."}, "notes": ["Charges from +1 to −1 were calculated, in a supercell of 70 atoms whose images lie 9.7 Å apart. There, at one mean-value k-point, away from Γ, VASP relaxed 18 defect structures with PBEsol, and then, with r²SCAN, the best at each charge that the defect held. A relaxation stops, often at its first step in the second functional, once it is predicted to gain under 4 meV more in the first or 8 meV in the second, and that gain is counted. One that runs out of steps may have up to 50 meV left. The size correction (after Kumagai and Oba) uses a static permittivity of 20 to 47 by axis.", "Only its likeliest places were calculated, so a lower one may have been missed.", "The remaining notes are on the crystal's structure and ground state.", "In a wide-gap oxide of Ti, V, Nb, Ta, Mo or W, the gap in r²SCAN is typically 0 to 15% below the measured edge of absorption, by our tests."], "caution": "Some of these results are doubtful; see the notes after them.", "structure": {"cell": {"a": 12.82, "b": 4.867, "c": 5.534, "beta": 103.83}, "sites": [["Ta", "8f", 0.1403, 0.2463, 0.2653], ["O", "4e", 0, 0.1032, 0.25], ["O", "8f", 0.1103, 0.4452, 0.975], ["O", "8f", 0.2049, 0.0707, 0.6276]], "relaxed_in": "r²SCAN", "starting_structure": "a calculated one from the Open Quantum Materials Database"}, "values": {"stable_charges": null, "transition_levels": null}, "ground_state": {"method": "r²SCAN", "program": "our DFT code", "energy_above_hull_meV_per_atom": 0, "magnetic_order": "none"}, "notes_on_the_results": {"notes": ["VASP then relaxed the perfect cell and two of the defect's structures in DD-RSH-CAM, on the same lattice. The perfect cell's atoms moved by up to 0.07 Å, which gained 0.40 eV, and the defect's structures were given the same moves beforehand. The valence-band top is the perfect cell's highest level, moved by r²SCAN's step from its k-point to the true top. The gap of 5.71 eV is DD-RSH-CAM's by our DFT code on r²SCAN's structure, plus the 0.03 eV by which relaxing widened it at the cell's k-point. These values leave out spin–orbit coupling, which narrows the ground state's gap by 0.04 eV. DD-RSH-CAM's share of exact exchange falls from 100% at short range to 20% at long range, which is the inverse of the crystal's electronic permittivity, and is half way between at 0.3 Å. Where a band edge is made of d levels whose shell isn't full, DD-RSH-CAM's gap can be far too wide: by 1 to 3 eV in the monoxides from MnO to NiO (Liu et al., 2020, J. Phys.: Condens. Matter 32, 015502). In our tests it is 0.7 eV too wide in TiO₂, whose shell is empty, and in LiCoO₂, whose cobalt has no moment, it is 6.5 eV where HSE06 gives 4.2.", "With r²SCAN, VASP also relaxed the states that are stable or nearly so in a larger supercell, of 168 atoms whose images lie 12.8 Å apart, and corrected them likewise. That changed their energies by −0.06 eV at +1 and −0.26 eV at 0. DD-RSH-CAM wasn't run in that cell, and its energies at those charges are given the same changes. A still larger cell might move a level by up to as much again, either way.", "Its levels in DD-RSH-CAM aren't settled, since at a charge of 0 a carrier has a wide orbital, which in so small a cell gains up to 0.4 eV too much by exchange with itself.", "Counting from the valence-band top, the study from r²SCAN's energies, in HSE06's gap of 4.7 eV, has (+1/0) at 4.48 eV. That puts (+1/0) 0.22 eV below HSE06's conduction-band bottom. That study's energy at a charge of 0 isn't plain r²SCAN's, whose self-interaction tends to spread a carrier. The trapped electron's energy is taken from its orbital, as calculated in the same structure without that carrier.", "These further numbers aren't settled. By DD-RSH-CAM's own states, at +1 and 0, (+1/0) lies 0.73 eV below the conduction-band bottom. The energy of so spread an electron depends on the cell. At its one k-point, the perfect crystal's lowest empty level lies 0.00 eV above the conduction-band bottom, and the electron gains up to 0.37 eV by exchange with itself.", "The functionals r²SCAN and HSE06 agree that this defect can turn positive (a donor level), and that it is stable at a charge of +1 and 0. A level counts here however deep it is, and needn't dope the crystal. Further charges may be stable in each. The defect has no settled list of charges in DD-RSH-CAM. The one level that can be compared is (+1/0): r²SCAN and HSE06 put it 96% and 99% of the way up their gaps, and differ by 3% of the gap. In HSE06 it is taken as shallow, with a hydrogen-like model's depth. Levels that aren't settled in DD-RSH-CAM are left out of this comparison, and the functionals may differ more on those. These results aren't independent: each hybrid starts from r²SCAN's structures and spins and tries no other charge, and r²SCAN takes HSE06's band edges.", "Across a series of dopants between the atoms in this crystal, r²SCAN, HSE06 and DD-RSH-CAM mostly agree on the trend of the levels that all three give as values. Among 7 dopants, 13 pairs of those levels have the same charges and lie at least 5% of the gap apart in some functional, and all three put 11 of these pairs in the same order. That leaves out any level that one of them doesn't settle, on which they may agree less. On whether a dopant can turn positive, negative, both or neither anywhere in the gap, they agree for 6 of the 6 whose stable charges all three give."]}, "run_times": {"this_property": ["Our DFT code, r²SCAN DFPT permittivity and Born charges with their ground state (14 atoms, 60 k-points, further k-points of its own for the field's response): 9 s on 16 vCPUs (Intel Xeon).", "Our DFT code, RPA@r²SCAN dielectric matrix at one q-point with its ground state (14 atoms, 6 k-points, 699 empty bands, 150 eV screening cutoff): 12 s on 16 vCPUs (AMD EPYC).", "Our DFT code, DD-RSH-CAM single point (14 atoms, 36 k-points): 28 s on 16 vCPUs (AMD EPYC).", "Our DFT code, DD-RSH-CAM's screened stand-in single point with band energies (14 atoms, 36 k-points, bands at 7 k-points): 66 s on 16 vCPUs (AMD EPYC).", "Our DFT code, r²SCAN single point (14 atoms, 60 k-points): 4 s on 4 vCPUs (AMD EPYC).", "Our DFT code, HSE06 single point with band energies (14 atoms, 36 k-points, bands at 7 k-points): 61 s on 16 vCPUs (AMD EPYC).", "Our DFT code, r²SCAN single point with band energies (14 atoms, 120 k-points, bands at 4 k-points): 8 s on 4 vCPUs (AMD EPYC).", "Our DFT code, r²SCAN DFPT Γ-point phonons, permittivity and Born charges with their ground state (14 atoms, 60 k-points, further k-points of its own for the field's response): 23 s on 16 vCPUs (AMD EPYC).", "pydefect, finite-size charge corrections, 26 runs: 2 to 5 s each on 4 vCPUs (AMD EPYC), summing to 65 s.", "Its runs, timed or not, include those on the perfect crystal, and the semilocal search for the defect's structures."]}}